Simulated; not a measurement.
{"formula": "Mg(OH)2", "space_group": "P-3m1", "property": "relaxed structure and ground state", "method": {"name": "PBE", "program": "VASP 6.6.1", "in_general": "The crystal is relaxed with density functional theory in VASP, a plane-wave PAW code, using PBE, a GGA functional, with spin. DFT starts from a learned potential's guess (PET-MAD or PET-OMat) where that lies near the starting structure, and from the starting structure too where the guess goes far. A few collinear magnetic orders are tried wherever a moment survives, and the relaxation keeps the starting symmetry unless such an order lowers it. All this is at 0 K, for perfectly ordered crystals, without zero-point energy, spin–orbit coupling, a Hubbard U or long-range dispersion forces. VASP gives the energies, forces and stresses, and our own optimiser moves the atoms and the cell, with the stress corrected for the finite cutoff."}, "values": {"volume_Å3_per_atom": 8.52, "density_g_per_cm3": 2.27, "formation_energy_eV_per_atom": -1.722, "band_gap_eV": 4.14, "least_direct_gap_eV": 4.14, "magnetic_order": "none"}, "structure": {"cell": {"a": 3.192, "c": 4.831}, "sites": [["Mg", "1a", 0, 0, 0], ["O", "2d", "1/3", "2/3", 0.2155], ["H", "2d", "1/3", "2/3", 0.4158]], "relaxed_in": "PBE", "starting_structure": "a measured one from the Crystallography Open Database", "before_relaxation": {"space_group": "P-3m1", "cell": {"a": 3.142, "c": 4.766}, "sites": [["Mg", "1a", 0, 0, 0], ["O", "2d", "1/3", "2/3", 0.2216], ["H", "2d", "1/3", "2/3", 0.4303]]}}, "measured": ["Measured at an unlisted temperature: a = 3.142 Å and c = 4.766 Å (Neues Jahrbuch für Mineralogie. Monatshefte, page 137, 1967; COD 1000054). The relaxed volume is 4.6% larger. In the measured cell, the relaxed fractional coordinates put every atom within 0.07 Å of its measured place."], "notes_on_the_results": {"notes": ["Relaxed Mg(OH)₂: space group P-3m1, 5 atoms in the primitive cell, 8.52 Å³ per atom, 2.27 g/cm³", "Neighbours: Mg has 6 O at 2.12 Å [MgO₆ octahedron, angles 82 to 98°]. O has 1 H at 0.97 Å and 3 Mg at 2.12 Å. H has 1 O at 0.97 Å, and faces 3 O at 2.56 Å (O–H···O 134°). The shortest Mg–Mg distance is 3.19 Å.", "The strongest bonds, judged by their lengths, form layers, and the shortest contact between those is H–H at 2.01 Å. Between atoms other than H it is O–O at 3.31 Å.", "Formation energy: −1.722 eV per atom, from hcp Mg (space group P6_3/mmc), O₂ molecules and H₂ molecules.", "Magnetism: no moments survive from a start with parallel spins.", "Band gap (PBE): 4.14 eV, direct, at Γ."]}, "run_times": {"this_calculation": ["VASP, PBE single point (5 atoms, 144 k-points, spin-polarised, light settings): 15 s on 16 vCPUs (AMD EPYC).", "The learned potential PET-OMat, finite-difference Hessian to precondition DFT's relaxation, 2 runs (5 atoms): 6 to 9 s each on 4 vCPUs (AMD EPYC).", "VASP, PBE relaxation, 2 runs (5 atoms): 15 s (450 k-points, 3 steps) and 21 s (144 k-points, 4 steps) on 16 vCPUs.", "VASP, PBE single point with band energies (5 atoms, 240 k-points, bands at 196 k-points): 13 s on 16 vCPUs (AMD EPYC).", "Together these used 18 vCPU-minutes."]}}